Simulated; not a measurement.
{"conductor": "RuSi (CsCl type)", "space_group": "Pm-3m (221)", "shape": "a free-standing (110) film", "atoms_in_the_bare_cut's_repeat": "Ru6Si6", "nominal_thickness_nm_at_r²SCAN's_lattice": 1.24, "series": ["The (110) films of RuSi (CsCl type)", "Conductors' bare films of about 1.15 nm in thickness"], "about": "The ballistic conductance counts the channels that are open along the current, with the atoms at rest. It's the most that this perfect periodic structure could pass, with ideal contacts, and isn't a resistivity: a real line conducts far less once it's longer than a mean free path, and roughness can scatter its surface's states most.", "method": "Plane-wave PAW DFT in VASP, in r²SCAN, PBEsol, RPBE and PBEsol+SOC, at 450 eV, with the datasets Si and Ru_pv, about 15 Å of vacuum and no dipole correction. The structure is r²SCAN's, and in PBEsol and RPBE it's scaled evenly to that method's own bulk volume, without being relaxed again. PBEsol+SOC adds spin–orbit coupling to PBEsol's converged potential, without further self-consistency. The self-consistent run, which gives the work function, has a Gaussian smearing of 0.06 eV, and k-points that span 60 Å or more. In its fixed potential we took the bands and their slopes at 488 k-points in r²SCAN, on a mesh that is 2 times as fine near the Fermi level. Our own script then continued each level linearly across its cell of that mesh, found the chemical potential at 300 K, and averaged the number of open channels over the electrons' energies. The bulk's values are calculated likewise, along the same direction. The nominal thickness is that of a layer that holds the conductor's atoms at the bulk's mean volume for an atom. The excess energy is at 0 K, over as much of the bulk crystal as its atoms make. 1 fΩ m² is 10⁻¹⁵ Ω m², and one quantum is 77.5 µS.", "structure_found_by": "It's a flat cut through the crystal. It keeps r²SCAN's bulk lattice along its plane, in the shortest repeat. PBEsol relaxed all its atoms, both as cut and from a shaken start with no symmetry. The shaken one ended no lower, to within 5 meV, so r²SCAN then relaxed the other. Longer repeats and other packings weren't searched, so it needn't be the lowest form, and a real film might reconstruct or break up. r²SCAN's relaxation has 0.1 eV of smearing, and k-points that span 40 Å or more. With those it also tried a start with parallel moments and one with mixed signs. No moment of 0.1 μB stayed that lowers the cell by 3 meV, so the final runs start with no spin.", "tests": "Our sums gave free electrons' exact conductance within 1% in one, two and three dimensions, but they can miscount at a node or a small gap, usually upwards, unless the mesh there is very fine. Several metals' bulk conductances are within about 1% of those that a second code, our DFT code, gave by another method, and CoSi's and CuAl2's within 3%. A finer mesh moved most tested bulks' by at most about 1%. In seven films, of Cu, Ru, Mo, NiAl, MoP, CoSi and NbAs, a cutoff of 600 eV, 5 Å more vacuum, denser k-points or a finer mesh for the bands moved r²SCAN's conductance by at most 1.1%, its excess energy by 0.4% and its work function by 0.03 eV (0.7%). ", "lab_check": "The conductance hasn't been checked against measurements. The work functions missed our check, on 24 clean faces of ten elements, in films of 1.5 nm or more, against Derry, Kern and Worth's recommended values (as arXiv:1902.07811 quotes them). On average r²SCAN's were 0.28 eV (5.9%) off, PBEsol's 0.20 eV (4.2%) and RPBE's 0.41 eV (8.7%), mostly too low, where our mark was 5%. Their changes between faces were 38 to 43% off, against a mark of 35%, though about 89% had the right sign.", "results": {"r²SCAN": {"ballistic_conductance_along": {"[001]": {"in_quanta_of_2e2_over_h_per_nm_of_width": 11.8, "per_area_of_the_cross_section_per_fOhm_m2": 0.737, "the_bulk's_per_fOhm_m2": 0.433, "over_the_bulk's": 1.7, "quanta_with_the_chemical_potential_shifted_by_eV": {"-0.2": 12.1, "-0.1": 11.9, "+0.1": 11.5, "+0.2": 11.2}, "conductivity_over_the_bulk's_if_all_states_had_one_lifetime": 1.26}, "[1-10]": {"in_quanta_of_2e2_over_h_per_nm_of_width": 7.73, "per_area_of_the_cross_section_per_fOhm_m2": 0.484, "the_bulk's_per_fOhm_m2": 0.431, "over_the_bulk's": 1.12, "quanta_with_the_chemical_potential_shifted_by_eV": {"-0.2": 8.89, "-0.1": 8.53, "+0.1": 7.19, "+0.2": 6.79}, "conductivity_over_the_bulk's_if_all_states_had_one_lifetime": 0.835}}, "density_of_states_at_the_chemical_potential_per_eV_and_atom_of_the_conductor": 0.254, "the_bulk's_density_of_states": 0.118, "work_function_eV": 4.96, "excess_energy_eV_per_atom": 0.21, "excess_energy_per_nominal_surface_J_m2": 1.68}, "PBEsol": {"lengths_scaled_by": 0.9982, "ballistic_conductance_along": {"[001]": {"in_quanta_of_2e2_over_h_per_nm_of_width": 12.0, "per_area_of_the_cross_section_per_fOhm_m2": 0.754, "the_bulk's_per_fOhm_m2": 0.455, "over_the_bulk's": 1.66, "quanta_with_the_chemical_potential_shifted_by_eV": {"-0.2": 12.7, "-0.1": 12.5, "+0.1": 11.7, "+0.2": 11.2}, "conductivity_over_the_bulk's_if_all_states_had_one_lifetime": 1.22}, "[1-10]": {"in_quanta_of_2e2_over_h_per_nm_of_width": 7.78, "per_area_of_the_cross_section_per_fOhm_m2": 0.488, "the_bulk's_per_fOhm_m2": 0.451, "over_the_bulk's": 1.08, "quanta_with_the_chemical_potential_shifted_by_eV": {"-0.2": 9.4, "-0.1": 8.56, "+0.1": 7.21, "+0.2": 6.67}, "conductivity_over_the_bulk's_if_all_states_had_one_lifetime": 0.823}}, "density_of_states_at_the_chemical_potential_per_eV_and_atom_of_the_conductor": 0.266, "the_bulk's_density_of_states": 0.129, "work_function_eV": 5.03, "excess_energy_eV_per_atom": 0.238, "excess_energy_per_nominal_surface_J_m2": 1.91}, "RPBE": {"lengths_scaled_by": 1.011, "ballistic_conductance_along": {"[001]": {"in_quanta_of_2e2_over_h_per_nm_of_width": 11.7, "per_area_of_the_cross_section_per_fOhm_m2": 0.725, "the_bulk's_per_fOhm_m2": 0.444, "over_the_bulk's": 1.63, "quanta_with_the_chemical_potential_shifted_by_eV": {"-0.2": 12.4, "-0.1": 12.1, "+0.1": 11.2, "+0.2": 10.8}, "conductivity_over_the_bulk's_if_all_states_had_one_lifetime": 1.17}, "[1-10]": {"in_quanta_of_2e2_over_h_per_nm_of_width": 7.71, "per_area_of_the_cross_section_per_fOhm_m2": 0.478, "the_bulk's_per_fOhm_m2": 0.441, "over_the_bulk's": 1.08, "quanta_with_the_chemical_potential_shifted_by_eV": {"-0.2": 9.28, "-0.1": 8.52, "+0.1": 7.22, "+0.2": 6.9}, "conductivity_over_the_bulk's_if_all_states_had_one_lifetime": 0.784}}, "density_of_states_at_the_chemical_potential_per_eV_and_atom_of_the_conductor": 0.288, "the_bulk's_density_of_states": 0.135, "work_function_eV": 4.79, "excess_energy_eV_per_atom": 0.184, "excess_energy_per_nominal_surface_J_m2": 1.44}, "PBEsol+SOC": {"lengths_scaled_by": 0.9982, "ballistic_conductance_along": {"[001]": {"in_quanta_of_2e2_over_h_per_nm_of_width": 11.4, "per_area_of_the_cross_section_per_fOhm_m2": 0.717, "the_bulk's_per_fOhm_m2": 0.439, "over_the_bulk's": 1.63, "quanta_with_the_chemical_potential_shifted_by_eV": {"-0.2": 12.3, "-0.1": 12.1, "+0.1": 11.2, "+0.2": 10.8}, "conductivity_over_the_bulk's_if_all_states_had_one_lifetime": 1.19}, "[1-10]": {"in_quanta_of_2e2_over_h_per_nm_of_width": 6.92, "per_area_of_the_cross_section_per_fOhm_m2": 0.434, "the_bulk's_per_fOhm_m2": 0.431, "over_the_bulk's": 1.01, "quanta_with_the_chemical_potential_shifted_by_eV": {"-0.2": 8.75, "-0.1": 7.94, "+0.1": 6.48, "+0.2": 5.89}, "conductivity_over_the_bulk's_if_all_states_had_one_lifetime": 0.725}}, "density_of_states_at_the_chemical_potential_per_eV_and_atom_of_the_conductor": 0.265, "the_bulk's_density_of_states": 0.129}}, "agreement_on_the_conductance_per_area": {"[001]": {"range_across_methods_as_percent_of_their_mean": 5, "it_is": "above the bulk's in every method"}, "[1-10]": {"range_across_methods_as_percent_of_their_mean": 11, "it_is": "within 3% of the bulk's in at least one method"}}, "inside_the_film": {"about": "In r²SCAN. The shares of the conductance along [001] weigh each state by its projections on the atoms' spheres, which favour d orbitals.", "layers": 6, "spacings_of_the_top_layers_in_the_bulk_and_here_A": [[2.062, 2.04], [2.062, 2.06], [2.062, 2.051]], "percent_of_the_conductance_by_layer_from_the_top": [["RuSi", 26.2], ["RuSi", 11.6], ["RuSi", 12.1], ["RuSi", 12.1], ["RuSi", 11.6], ["RuSi", 26.2]]}, "structure_in_r²SCAN": {"repeat_A": [[2.9158, 0.0, 0.0], [0.0, 4.1235, 0.0]], "currents'_directions": {"[001]": [1.0, 0.0, 0.0], "[1-10]": [0.0, 1.0, 0.0]}, "atoms_A": [["Ru", 2.916, 0.0, 7.586], ["Si", 1.458, 2.062, 7.462], ["Ru", 2.916, 2.062, 9.612], ["Si", 1.458, 0.0, 9.517], ["Ru", 2.916, 0.0, 11.622], ["Si", 1.458, 2.062, 11.627], ["Ru", 2.916, 2.062, 13.678], ["Si", 1.458, 0.0, 13.673], ["Ru", 2.916, 0.0, 15.688], ["Si", 1.458, 2.062, 15.783], ["Ru", 2.916, 2.062, 17.714], ["Si", 1.458, 0.0, 17.838]]}, "run_times": ["r²SCAN relaxation of a bulk crystal, in VASP, 2 runs (2 atoms): 12 to 34 s each on 16 vCPUs (AMD EPYC).", "r²SCAN bands of a bulk crystal, in VASP (2 atoms): 191 s on 16 vCPUs (AMD EPYC).", "PBEsol relaxation of a bulk crystal, in VASP, 2 runs (2 atoms): 7 to 14 s each on 16 vCPUs (Intel Xeon).", "PBEsol bands of a bulk crystal, in VASP (2 atoms): 105 s on 16 vCPUs (Intel Xeon).", "RPBE relaxation of a bulk crystal, in VASP, 2 runs (2 atoms): 9 to 11 s each on 16 vCPUs (AMD EPYC).", "RPBE bands of a bulk crystal, in VASP (2 atoms): 84 s on 16 vCPUs (Intel Xeon).", "PBEsol bands with spin–orbit coupling of a bulk crystal, in VASP (2 atoms): 659 s on 16 vCPUs (AMD EPYC).", "PBEsol relaxation of a film, in VASP, 2 runs (12 atoms): 212 to 237 s each on 16 vCPUs (AMD EPYC, Intel Xeon).", "r²SCAN relaxation of a film, in VASP (12 atoms): 478 s on 16 vCPUs (AMD EPYC).", "r²SCAN single point of a film, in VASP, 2 runs (12 atoms): 365 to 415 s each on 16 vCPUs (AMD EPYC).", "r²SCAN bands of a film, in VASP (12 atoms): 2,531 s on 16 vCPUs (Intel Xeon).", "r²SCAN single point of a bulk crystal, in VASP (2 atoms): 185 s on 16 vCPUs (AMD EPYC).", "PBEsol bands of a film, in VASP (12 atoms): 1,277 s on 16 vCPUs (AMD EPYC).", "PBEsol single point of a bulk crystal, in VASP (2 atoms): 39 s on 16 vCPUs (AMD EPYC).", "RPBE bands of a film, in VASP (12 atoms): 1,089 s on 16 vCPUs (Intel Xeon).", "RPBE single point of a bulk crystal, in VASP (2 atoms): 36 s on 16 vCPUs (AMD EPYC).", "PBEsol bands with spin–orbit coupling of a film, in VASP (12 atoms): 6,513 s on 16 vCPUs (AMD EPYC)."]}